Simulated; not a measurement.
{"step": "cyclo[C(CH3)(NCH3)N(CH3)SiH]* → cyclo[C(CH3)(NCH3)N(CH3)Si]* + H*", "face": "Ni(111)", "about": "Part of a network of reactions for the thermal atomic layer deposition of Ni on itself. The slab was cut from the crystal at rev-vdW-DF2's lattice (a = 3.497 Å), and is 6.1 Å thick, with its lowest 50% of atoms held. It's a magnet in rev-vdW-DF2, with up to 0.7 μB on an atom, and the learned potentials that proposed its structures take no spin. In rev-vdW-DF2's tests of this slab with Cl, CO and an adatom, a finer k-mesh than the energies' moved an energy of adsorption by up to 0.01 eV (0.8%), a wider cell (where the site was the same) by 0.007 eV (0.4%), and more held layers by 0.01 eV (0.6%), where the percentages are of those energies' mean size. r²SCAN+rVV10 makes the clean slab a stronger magnet than rev-vdW-DF2 does (0.81 μB an atom against 0.65), and can stand apart on it: counted from CH₄ and H₂, it puts a C atom 0.48 eV higher, against at most 0.13 on the pure metals without spin.", "method": "Plane-wave PAW DFT in our DFT code. rev-vdW-DF2 made the structures and vibrations, from starts that learned potentials proposed, and r²SCAN+rVV10, optB88-vdW and RPBE are single points on those structures. optB88-vdW is close kin to rev-vdW-DF2, so their agreement shows little, and RPBE has no dispersion, so it binds large fragments too weakly. A star marks what is adsorbed. Each fragment is alone in its cell on a clean face, where a film that grows is crowded and rough. Energies are electronic, with no zero-point energy unless they say so. The slab is Ni64, with its lowest 32 atoms held, in a cell of 0.85 nm² by 25 Å, with a dipole correction. Its k-mesh is 2×2 shifted for structures and 3×3 shifted for energies, which are extrapolated from a Gaussian smearing of 0.2 eV. Each energy had a search for lower electronic states. rev-vdW-DF2's also tested for a magnet, and the other methods have spin only where it found one. Wavenumbers are with the slab held still, so by the reduced mass the stretch of a bond to one of its atoms is too low, by up to about half where that atom is much the lighter. Reactants and products are each at their lowest found, and apart, from runs that aren't among those timed here. Atoms count as bonded within 1.22 times the sum of their covalent radii plus 0.1 Å, and hollows of different stacking aren't told apart.", "search": "The learned potential PET-MAD began 18 scans and 40 guesses with the bonds half made, and refined the lowest, which it also tried at 24 other places. Another learned potential climbed from 32 copies of the lowest tops. DFT tried 2 of the lowest paths, and a lower one may exist. Moves between sites and conformers are taken to be faster than the step. One calculator jumped between all these structures, which is the likely cause of any warning on its trajectory's energy.", "known_errors": ["Against 15 barriers of small molecules on Ru, Rh, Ir and NiAl, derived from measurements (three are those of functionals that match molecular beams, one of them RPBE), the mean absolute error was 0.41 eV (46% of the mean size) in rev-vdW-DF2, 0.50 (55%) in r²SCAN+rVV10, 0.35 (39%) in optB88-vdW and 0.16 (18%) in RPBE. On average rev-vdW-DF2 put the 7 from the gas 0.56 eV (77%) too low, the 5 splittings on the surface 0.29 eV (31%) too low and the 3 recombinations 0.28 eV (22%) too high. In rev-vdW-DF2, 29 differences between them of over 0.2 eV (0.87 on average) were 58% off, and 86% had the right sign. So rev-vdW-DF2 missed our pass mark (0.2 eV and 25%, with differences under 50% off and 85% right in sign). RPBE met it. Trends between faces are barely tested. No measured case had a halogen, a precursor or a large ligand, or was on Mo or a silicide.", "A random 162 steps were searched again on PET-MAD alone, about three times as hard and from another seed. In rev-vdW-DF2 its top was over 0.1 eV lower (about 14% of a typical barrier) in 24, and that much higher in 11. Only 10 of the lower ones were converged saddles that lead to the products, and those were at most 0.5 eV lower.", "As a test of the program alone, VASP made r²SCAN+rVV10 single points on the same structures for 1099 steps of smaller fragments without spin. Its barriers differed from our DFT code's by a mean 0.004 eV (0.6% of their mean size), and by at most 0.03."], "outcome": "In DFT a rough band between a minimum of the reactants and one of the products showed no saddle above both, so the top is the highest minimum on it.", "top_above_the_reactants_eV": {"rev-vdW-DF2": 0.0, "r²SCAN+rVV10": -0.01, "optB88-vdW": 0.0, "RPBE": 0.0, "range": "0.01 eV, of values near zero (0.01 eV without RPBE)"}, "reaction_energy_eV": {"rev-vdW-DF2": -0.58, "r²SCAN+rVV10": -0.46, "optB88-vdW": -0.6, "RPBE": -0.55, "range": "0.14 eV, 26% of their mean size (0.14 eV without RPBE)", "signs": "agree"}, "rates": {"about": "By transition-state theory, at kT/h over the highest in free energy of the top and the two sides, with no tunnelling, diffusion or count of equivalent paths. Where two fragments meet, a constant is per site, and is to be multiplied by both coverages. The adsorbate's atoms vibrate harmonically on a rigid slab, with imaginary modes and those under 50 cm⁻¹ raised to that, which understates the entropy of what is loosely bound.", "°C": [200, 300, 400], "forward": {"rev-vdW-DF2_zero_point_change_to_the_top_eV": 0.0, "rev-vdW-DF2_prefactor_over_the_top_at_300_°C_per_s": "1.0e+13", "log10_rate_constant_per_s": {"rev-vdW-DF2": [12.9, 13.0, 13.1], "r²SCAN+rVV10": [13.0, 13.1, 13.1], "optB88-vdW": [12.9, 13.0, 13.1], "RPBE": [12.9, 13.0, 13.1], "range": [0.1, 0.1, 0.0], "range_without_RPBE": [0.1, 0.1, 0.0]}}, "backward": {"rev-vdW-DF2_zero_point_change_to_the_top_eV": -0.02, "rev-vdW-DF2_prefactor_over_the_top_at_300_°C_per_s": "2.0e+13", "log10_rate_constant_per_s": {"rev-vdW-DF2": [7.2, 8.4, 9.2], "r²SCAN+rVV10": [8.6, 9.5, 10.2], "optB88-vdW": [7.0, 8.2, 9.0], "RPBE": [7.6, 8.7, 9.4], "range": [1.6, 1.3, 1.2], "range_without_RPBE": [1.6, 1.3, 1.2]}}}, "in_rev-vdW-DF2": {"apart": {"cyclo[C(CH3)(NCH3)N(CH3)SiH]*": "N to 2 Ni; C to 1 Ni; Si to 3 Ni; H to 1 Ni", "cyclo[C(CH3)(NCH3)N(CH3)Si]*": "N to 2 Ni; C to 1 Ni; Si to 4 Ni", "H*": "H to 3 Ni"}, "along_the_path": {"before": {"eV_against_the_top_on_the_structures_mesh": 0.0, "parting_Si11–H12_Å": 1.76, "bonded": "N to 2 Ni; C to 1 Ni; Si to 3 Ni; H to 1 Ni"}, "top": {"eV_against_the_top_on_the_structures_mesh": 0.0, "parting_Si11–H12_Å": 1.76, "bonded": "N to 2 Ni; C to 1 Ni; Si to 3 Ni; H to 1 Ni"}, "after": {"eV_against_the_top_on_the_structures_mesh": -0.44, "parting_Si11–H12_Å": 2.98, "bonded": "N to 2 Ni; C to 1 Ni; Si to 3 Ni; H to 3 Ni"}}, "at_the_top": {"bonds_to_the_slab_Å": {"N5–Ni(s)": [1.93, 1.97], "C6–Ni(s)": [2.04], "Si11–Ni(s)": [2.11, 2.17, 2.34], "H12–Ni(s)": [1.58]}, "own_bonds_Å": {"C1–N5": 1.48, "N5–C6": 1.46, "C6–C7": 1.52, "C6–Si11": 2.36, "Si11–H12": 1.76, "C6–N13": 1.47, "Si11–N13": 1.71, "N13–C14": 1.45}, "bader_charge_e": 0.05, "bader_charges_e": {"C1": 0.3, "N5": -0.96, "C6": 0.45, "C7": 0.01, "Si11": 1.59, "N13": -1.44, "C14": 0.36}, "work_function_eV": {"clean": 5.33, "with_it": 3.87}, "d_band_centre_of_the_bonded_atoms_when_clean_eV": -1.46, "moment_of_the_cell_μB": {"clean": 41.45, "with_it": 39.67}, "largest_move_of_a_slab_atom_Å": 0.17, "wavenumbers_cm-1": "80 101 118 135 155 167 193 228 234 249 253 266 290 310 320 354 458 513 610 639 689 768 810 982 999 1037 1060 1069 1094 1118 1146 1214 1334 1369 1394 1403 1404 1421 1428 1434 1460 1536 2872 2885 2904 2921 2951 2962 2967 3004 3005", "structure_Å": "C1 0.00 0.00 2.73; H2 0.47 0.73 3.42; H3 -0.29 -0.90 3.30; H4 -0.91 0.45 2.31; N5 0.93 -0.35 1.65; C6 2.20 -0.92 2.09; C7 3.15 0.06 2.76; H8 2.76 0.36 3.76; H9 3.27 0.98 2.17; H10 4.14 -0.40 2.91; Si11 2.47 -3.22 1.61; H12 4.18 -3.66 1.64; N13 2.07 -2.16 2.89; C14 2.20 -2.22 4.33; H15 1.47 -1.56 4.83; H16 2.00 -3.25 4.65; H17 3.21 -1.94 4.68; Ni(s) 0.16 -1.38 0.16; Ni(s) 1.34 0.75 0.11; Ni(s) 2.66 -1.40 0.15; Ni(s) 1.26 -3.61 -0.08; Ni(s) 3.97 -3.58 0.08"}}, "notes": ["Another path has a saddle in rev-vdW-DF2, at +0.39 eV from this top."], "run_times": ["a search for a fragment's poses with the learned potential PET-MAD (81 atoms): 1,151 s on 16 vCPUs (AMD EPYC).", "a search for a step's saddles with the learned potential PET-MAD (81 atoms): 1,320 s on 16 vCPUs (AMD EPYC).", "rev-vdW-DF2 search for a saddle and its ends in our DFT code, with the learned potential PET-MAD choosing the steps (81 atoms): 3,723 s on 16 vCPUs (Intel Xeon).", "rev-vdW-DF2 relaxation of a slab in our DFT code (64 atoms): 78 s on 16 vCPUs (AMD EPYC).", "rev-vdW-DF2 single point on a slab in our DFT code, with a search for lower electronic states, 3 runs (64 to 81 atoms): 123 to 237 s each on 16 vCPUs (AMD EPYC).", "r²SCAN+rVV10 single point on a slab in our DFT code, with a search for lower electronic states, 2 runs (64 to 81 atoms): 859 to 1,712 s each on 16 vCPUs (AMD EPYC, Intel Xeon).", "optB88-vdW single point on a slab in our DFT code, with a search for lower electronic states, 2 runs (64 to 81 atoms): 463 to 633 s each on 16 vCPUs (Intel Xeon).", "RPBE single point on a slab in our DFT code, with a search for lower electronic states, 2 runs (64 to 81 atoms): 187 to 572 s each on 16 vCPUs (Intel Xeon).", "searches for saddles and their ends with a learned potential, and not DFT (81 atoms): 30 s on one shared H100.", "rev-vdW-DF2 force constants of an adsorbate by finite differences in our DFT code, 3 runs (81 atoms): 628 to 1,572 s each on 16 vCPUs (AMD EPYC, Intel Xeon)."]}